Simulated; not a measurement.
{"formula": "MoFe4Pt", "space_group": "F-43m", "property": "electric field gradients and quadrupole couplings", "method": {"name": "r²SCAN", "program": "dft", "known_error": "In our tests on 74 crystals, none a known magnet or with a U, 83 quadrupole couplings lay typically 10% from the measured ones, but small ones can be far off, and in four salts with nearly degenerate d orbitals Fe's Mössbauer splittings were mostly 1.6 to 3 times too large."}, "notes": ["The gradients are for atoms at rest. Vzz is the tensor's principal value of largest size.", "Spin–orbit coupling is left out, which can move the gradients at and beside Pt. In our tests it moved some heavy elements' by next to nothing, and Bi's in Bi₂Se₃ by over half.", "The gradients are those of the magnetic state, whose order, uneven filling of the orbitals or slight distortion can give a site a gradient or an asymmetry that the structure's symmetry forbids. Where it makes a site's atoms differ, the largest is given.", "The remaining notes are on the crystal's structure and ground state.", "r²SCAN puts the magnetic metals Cr, Fe and Co too low in energy beside many of their compounds, so one that has been made can seem unstable, most of all where that element is among its competing phases.", "r²SCAN can give a metal moments that are too large, or that the real one lacks, and can choose the wrong order."], "values": {"sites": {"Mo": {"Vzz_1e21_V_per_m2": 0.0}, "Fe": {"Vzz_1e21_V_per_m2": -7.22, "asymmetry": 0.0, "Vzz_axis": "along ⟨111⟩"}, "Pt": {"Vzz_1e21_V_per_m2": 0.0}}}, "structure": {"cell": {"a": 6.743}, "sites": [["Mo", "4a", 0, 0, 0], ["Fe", "16e", 0.6257, 0.6257, 0.6257], ["Pt", "4c", 0.25, 0.25, 0.25]], "relaxed_in": "r²SCAN", "starting_structure": "a calculated one from the Alexandria database"}, "ground_state": {"method": "r²SCAN", "program": "dft", "energy_above_hull_meV_per_atom": 119, "magnetic_order": "ferrimagnetic"}, "notes_on_the_results": {"notes": ["Among the atoms of Fe, Vzz lies along 4 different directions.", "By Löwdin's projections, Fe's d orbitals hold 6.76 electrons, and dxy + dx²−y² − (dxz + dyz)/2 − dz² is −0.18, with z along the axis of Vzz. These counts move charge from anions to cations, so they compare only between sites with like neighbours, and to about 0.03 electron. A positive imbalance makes Vzz more positive, but uneven p orbitals, which aren't counted, often outweigh it."]}, "run_times": {"this_property": ["r²SCAN single point with electric field gradients, 2 runs (6 atoms, spin-polarised): 83 s (14×14×14 k-mesh) and 2.2 min (17×17×17 k-mesh) on 4 vCPUs (AMD EPYC).", "r²SCAN single point (6 atoms, 11×11×11 k-mesh, spin-polarised): 46 s on 4 vCPUs (AMD EPYC).", "Together these used 18 vCPU-minutes."]}}